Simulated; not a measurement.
{"formula": "C6H9N3O5S", "space_group": "Cc", "property": "band gap", "method": {"name": "HSE06, without phonons or spin–orbit coupling, but for the values that name the coupling", "program": "dft", "known_error": "In our tests on crystals of molecules or rare-gas atoms, HSE06's gap was 2 to 4.6 eV narrower than our G₀W₀'s and 3.8 narrower than one measured band gap, though 0.3 above one edge of absorption."}, "notes": ["The nitrate ion also absorbs light near 4.1 eV, by an excitation within the ion, which a band gap leaves out (in water at 303 nm: Holliman et al., 2017, Sci. Rep. 7, 11105).", "Coordinates of k are in the reciprocal axes of the conventional cell."], "structure": {"cell": {"a": 14.135, "b": 8.091, "c": 8.401, "beta": 106.39}, "sites": [["C", "4a", 0, 0.004, 0], ["C", "4a", 0.0458, 0.1385, 0.5779], ["C", "4a", 0.0526, 0.1508, 0.021], ["C", "4a", 0.1428, 0.137, 0.6771], ["C", "4a", 0.15, 0.1508, 0.1178], ["C", "4a", 0.1959, 0.0094, 0.1966], ["H", "4a", 0.0176, 0.2634, 0.9631], ["H", "4a", 0.1765, 0.2494, 0.737], ["H", "4a", 0.1809, 0.392, 0.0521], ["H", "4a", 0.2068, 0.3574, 0.2566], ["H", "4a", 0.2719, 0.0139, 0.272], ["H", "4a", 0.2785, 0.2802, 0.146], ["H", "4a", 0.4017, 0.2124, 0.7819], ["H", "4a", 0.4246, 0.4991, 0.422], ["H", "4a", 0.5009, 0.0826, 0.8109], ["O", "4a", 0.0431, 0.4527, 0.6396], ["O", "4a", 0.2089, 0.4197, 0.4435], ["O", "4a", 0.313, 0.3943, 0.6883], ["O", "4a", 0.3261, 0.2364, 0.4869], ["O", "4a", 0.3878, 0.2095, 0.0923], ["N", "4a", 0.2063, 0.3031, 0.1419], ["N", "4a", 0.2841, 0.3484, 0.5404], ["N", "4a", 0.4464, 0.1267, 0.8568], ["S", "4a", 0.4781, 0.1751, 0.0502]], "relaxed_in": "r²SCAN+rVV10", "starting_structure": "a measured one from the Crystallography Open Database"}, "values": {"band_gap_eV": 5.29, "gap_type": "indirect, but nearly direct", "valence_top_at": "zone-boundary point k = (0.5, 0.5, 0)", "conduction_bottom_at": "zone-boundary point k = (1, 0, 0)", "least_direct_gap_eV": 5.31, "least_direct_gap_at": "zone-boundary point k = (1, 0, 0)", "band_gap_with_spin_orbit_eV": 5.29}, "ground_state": {"method": "r²SCAN+rVV10", "program": "dft", "energy_above_hull_meV_per_atom": 354, "band_gap_eV": 4.14, "magnetic_order": "none"}, "notes_on_the_results": {"notes": ["Spin–orbit coupling doesn't change the gap in r²SCAN on this structure, and so is taken not to change HSE06's.", "The remaining notes are on the crystal's structure and ground state.", "Another structure of this formula, in space group P2_1/c, made of separate C₆H₉ON₃ and SO₄ groups, lies 155 meV per atom below the crystal."]}, "run_times": {"this_property": ["HSE06 single point with band energies (48 atoms, 15 k-points, bands at 6 k-points): 36 s on 16 vCPUs (AMD EPYC).", "r²SCAN single point, 2 runs (48 atoms): 5 s (3×3×3 k-mesh) and 18 s (98 k-points) on 16 vCPUs (AMD EPYC).", "r²SCAN single point with band energies, 2 runs (48 atoms, 3×3×3 k-mesh): 12 s (bands at 14 k-points) and 23 s (bands at 66 k-points) on 16 vCPUs (AMD EPYC).", "r²SCAN+SOC single point with band energies (48 atoms, 3×3×3 k-mesh, with a search for the band edges over many further k-points): 80 s on 16 vCPUs (AMD EPYC).", "Together these used 46 vCPU-minutes.", "Of these, the runs added for a study of the band edges with spin–orbit coupling (methods run: r²SCAN, r²SCAN+SOC) used 37 vCPU-minutes.", "A calculation may also rest on runs that weren't added for it."]}}